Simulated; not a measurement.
{"formula": "Ba2SnTe2S2", "space_group": "P2_1/m", "property": "surface energy and band edges", "of": {"face": "(1 0 0)", "termination": "Te, with Te at 0.13 Å and Sn at 1.26 Å beneath it as cut"}, "method": {"name": "r²SCAN+rVV10 on a slab, with HSE06 for the band edges that are marked so", "program": "dft", "known_error": "In our tests on ten faces, ionisation energies were on average 0.4 eV off in HSE06 and 0.8 in r²SCAN, and up to 1.1 and 1.7 too low (MgO), and seven faces' affinities 0.3 and 0.4 eV off on average, and up to 0.9 and 1.2; the surface energy is untested."}, "notes": ["The cut breaks 12.4 Ba–Te (3.56 to 3.71 Å) bonds per nm², for the two new faces together.", "The slab is bare and stoichiometric. A learned potential (PET-OMat) chose its cut and starting positions, from which r²SCAN+rVV10 relaxed it, with its middle held. A reconstruction may have been missed.", "The values leave out spin–orbit coupling.", "The remaining notes are on the crystal's structure and ground state.", "Without spin–orbit coupling, a narrow gap in r²SCAN+rVV10 of a compound of Sb, Te, Hg or Tl can be too wide as well as too narrow."], "values": {"surface_energy_J_per_m2": 0.47, "ionisation_energy_eV": 5.19, "electron_affinity_eV": 4.21, "ionisation_energy_hse06_eV": 5.42, "electron_affinity_hse06_eV": 4.01, "gap_at_face_eV": 0.98, "tensile_surface_stress_averaged_over_directions_N_per_m": 0.0, "outer_atoms_move_out_from_slab_middle_A": {"Te": 0.03}}, "structure": {"cell": {"a": 7.555, "b": 7.127, "c": 9.043, "beta": 107.29}, "sites": [["Ba", "2e", 0.1939, 0.25, 0.0459], ["Ba", "2e", 0.2152, 0.25, 0.5581], ["Sn", "2e", 0.7649, 0.25, 0.6876], ["Te", "2e", 0.5903, 0.25, 0.3791], ["Te", "2e", 0.6083, 0.25, 0.921], ["S", "4f", 0.0124, 0.0034, 0.2582]], "relaxed_in": "r²SCAN+rVV10", "starting_structure": "a guess, made by putting other elements into another crystal's structure, and relaxing or resizing it with learned potentials", "slab": {"atoms": 42, "thickness_A": 21.6, "surface_cell": {"a": 7.13, "b": 9.04, "gamma": 90.0}}}, "ground_state": {"method": "r²SCAN+rVV10", "program": "dft", "energy_above_hull_meV_per_atom": 0, "magnetic_order": "none"}, "run_times": {"this_property": ["The learned potential PET-OMat, first guess at the structure, which DFT may not use (14 atoms): 8 s on 4 vCPUs (Intel Xeon).", "The learned potential PET-OMat, screening and relaxations of candidate slabs, 3 runs (at most 128 atoms): from 45 s (1 face) to 4.1 min (14 faces) on 16 vCPUs (AMD EPYC), summing to 5.8 min.", "r²SCAN+rVV10 relaxation in a fixed cell, 6 runs (cell with vacuum): from 18 s (28 atoms, 9 k-points, 5 steps) to 35 s (42 atoms, 9 k-points, 4 steps) on 16 vCPUs (AMD EPYC), summing to 2.8 min.", "r²SCAN+rVV10 single point, 6 runs (9 k-points, cell with vacuum): from 9 s (28 atoms) to 24 s (42 atoms) on 16 vCPUs (AMD EPYC), summing to 1.7 min.", "r²SCAN+rVV10 single point, 6 runs: from 13 s (14 atoms, 36 k-points) to 35 s (28 atoms, 4 k-points, cell with vacuum) on 4 vCPUs (AMD EPYC), summing to 2.2 min.", "r²SCAN+rVV10 single point with band energies, 3 runs (42 atoms, 9 k-points, cell with vacuum): from 48 s to 60 s (both of those: bands at 14 k-points) on 16 vCPUs (AMD EPYC), summing to 2.7 min.", "r²SCAN+rVV10 single point with band energies, 2 runs (14 atoms, bands at 1 k-point): 11 s (3×3×3 k-mesh) and 15 s (36 k-points) on 4 vCPUs (AMD EPYC).", "HSE06 single point with band energies (14 atoms, 36 k-points, bands at 2 k-points): 21 s on 32 vCPUs (AMD EPYC).", "HSE06 single point, 3 runs (28 atoms, 4 k-points, cell with vacuum): 50 to 67 s each on 16 vCPUs (AMD EPYC), summing to 2.9 min.", "Together these used 4.6 vCPU-hours.", "These runs were for 3 cuts of its faces together."]}}